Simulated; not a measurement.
{"series": "A molecule breaks one of a surface atom's bonds (the etchant: FNO; the proton's relay: none; the surface: amorphous Si₃N₄ with 4.3 F and 4.3 NH per nm²; the site: 1; the atom's end groups at first: F; the kind of bond: one to the solid; the earlier steps' gas: HF)", "what_changes": "the number of earlier steps on that atom", "about": "These values are gathered from the members' own records, and the series may have further members that aren't given here. A pair of members is compared in the methods that have both. The methods disagree on it if two put it in opposite orders, each by more than any stated margin, and it's otherwise too close to tell if one is within that margin. Signs are counted likewise. A percentage is null where the mean size is within the margin. Agreement between methods doesn't show that they're right.", "quantities": [{"quantity": "the barrier from the lowest earlier minimum on the surface to the saddle, in eV", "methods_and_checks": ["Plane-wave PAW DFT on slabs in VASP 6.6.1, with no zero-point terms. A learned potential proposed the structures, r²SCAN+rVV10 converged them, and any other method is a single point on those. Where 17 saddles from the same search were set against experiments, mostly for small molecules on silicon and metals, r²SCAN+rVV10's energy from the gas was off by 0.38 eV on average (70% of their mean size), and too low in 16. Against seven measured activation energies of eliminations from silanes, halodisilanes and germanes in the gas, r²SCAN+rVV10 with zero-point terms was off by 0.18 eV on average (8%), and missed our mark on the changes between like reactions (0.28 eV off, or about 100% of their mean size). On those molecules ωB97M-V (7%) and CCSD(T) (5%) met our marks. The highest step of one atom's removal didn't predict the measured activation energies of eight whole etches of Si and SiO₂, and missed our mark. Three of those, all by halogens or their atoms, had a stage for which no path to a stable product was found, and the other five were off by 0.8 eV on average (about 80%). These checks, and any counts of repeated searches, are from calculations in our DFT code, another code. The quickest 26 of 28 steps that were searched afresh in both codes had the same sort of outcome, though in one a search found only a part of the path. Their r²SCAN+rVV10 barriers and other energies differed by a mean 0.018 eV (under 2%), and by at most 0.05 eV but for two reaction energies (0.13 and 0.28 eV), whose searches probably found different products. The other 2 weren't compared. RPBE has no dispersion term, so can put a state that dispersion binds, as it does a large adsorbed molecule, far too high. The methods' agreement is therefore also counted without it."], "members": [{"member": "0, (*N)₃SiF, bond to *N (a back bond)", "note": "Its own record lists a doubt. Its saddle is very loose, or another motion's.", "r²SCAN+rVV10": 0.53, "HSE06-D3(BJ)": 0.81, "rev-vdW-DF2": 0.54, "RPBE": 0.83}, {"member": "1, (*N)₂SiF₂, bond to *N (a back bond)", "note": "Its own record lists a doubt.", "r²SCAN+rVV10": 0.69, "HSE06-D3(BJ)": 0.91, "rev-vdW-DF2": 0.66, "RPBE": 0.98}, {"member": "2, (*N)SiF₃, bond to *N (a back bond)", "note": "Its own record lists a doubt.", "r²SCAN+rVV10": 0.42, "HSE06-D3(BJ)": 0.58, "rev-vdW-DF2": 0.46, "RPBE": 0.62}], "agreement": {"margin": 0.03, "all methods but RPBE": {"on_each_member's_sign": {"agree": 3, "disagree": 0}, "on_each_pair's_order": {"agree": 3, "disagree": 0}}, "all methods": {"on_each_member's_sign": {"agree": 3, "disagree": 0}, "on_each_pair's_order": {"agree": 3, "disagree": 0}}, "HSE06-D3(BJ) against r²SCAN+rVV10": {"on_each_member's_sign": {"agree": 3, "disagree": 0}, "on_each_pair's_order": {"agree": 3, "disagree": 0}, "mean_difference": 0.22, "mean_absolute_difference_as_percent_of_the_mean_size": 40.2, "mean_absolute_difference_in_changes_between_members_as_percent_of_their_mean_size": 44.4}, "rev-vdW-DF2 against r²SCAN+rVV10": {"on_each_member's_sign": {"agree": 3, "disagree": 0}, "on_each_pair's_order": {"agree": 3, "disagree": 0}, "mean_difference": 0.00667, "mean_absolute_difference_as_percent_of_the_mean_size": 4.9, "mean_absolute_difference_in_changes_between_members_as_percent_of_their_mean_size": 25.9}, "RPBE against r²SCAN+rVV10": {"on_each_member's_sign": {"agree": 3, "disagree": 0}, "on_each_pair's_order": {"agree": 3, "disagree": 0}, "mean_difference": 0.263, "mean_absolute_difference_as_percent_of_the_mean_size": 48.2, "mean_absolute_difference_in_changes_between_members_as_percent_of_their_mean_size": 37.0}}}, {"quantity": "the largest rise on the whole way from the reactants to the products, any desorption included, in eV", "methods_and_checks": ["Plane-wave PAW DFT on slabs in VASP 6.6.1, with no zero-point terms. A learned potential proposed the structures, r²SCAN+rVV10 converged them, and any other method is a single point on those. Where 17 saddles from the same search were set against experiments, mostly for small molecules on silicon and metals, r²SCAN+rVV10's energy from the gas was off by 0.38 eV on average (70% of their mean size), and too low in 16. Against seven measured activation energies of eliminations from silanes, halodisilanes and germanes in the gas, r²SCAN+rVV10 with zero-point terms was off by 0.18 eV on average (8%), and missed our mark on the changes between like reactions (0.28 eV off, or about 100% of their mean size). On those molecules ωB97M-V (7%) and CCSD(T) (5%) met our marks. The highest step of one atom's removal didn't predict the measured activation energies of eight whole etches of Si and SiO₂, and missed our mark. Three of those, all by halogens or their atoms, had a stage for which no path to a stable product was found, and the other five were off by 0.8 eV on average (about 80%). These checks, and any counts of repeated searches, are from calculations in our DFT code, another code. The quickest 26 of 28 steps that were searched afresh in both codes had the same sort of outcome, though in one a search found only a part of the path. Their r²SCAN+rVV10 barriers and other energies differed by a mean 0.018 eV (under 2%), and by at most 0.05 eV but for two reaction energies (0.13 and 0.28 eV), whose searches probably found different products. The other 2 weren't compared. RPBE has no dispersion term, so can put a state that dispersion binds, as it does a large adsorbed molecule, far too high. The methods' agreement is therefore also counted without it."], "members": [{"member": "0, (*N)₃SiF, bond to *N (a back bond)", "note": "Its own record lists a doubt. Its saddle is very loose, or another motion's.", "r²SCAN+rVV10": 0.53, "HSE06-D3(BJ)": 0.81, "rev-vdW-DF2": 0.54, "RPBE": 0.83}, {"member": "1, (*N)₂SiF₂, bond to *N (a back bond)", "note": "Its own record lists a doubt.", "r²SCAN+rVV10": 0.69, "HSE06-D3(BJ)": 0.91, "rev-vdW-DF2": 0.66, "RPBE": 0.98}, {"member": "2, (*N)SiF₃, bond to *N (a back bond)", "note": "Its own record lists a doubt.", "r²SCAN+rVV10": 0.45, "HSE06-D3(BJ)": 0.58, "rev-vdW-DF2": 0.46, "RPBE": 0.72}], "agreement": {"margin": 0.03, "all methods but RPBE": {"on_each_member's_sign": {"agree": 3, "disagree": 0}, "on_each_pair's_order": {"agree": 3, "disagree": 0}}, "all methods": {"on_each_member's_sign": {"agree": 3, "disagree": 0}, "on_each_pair's_order": {"agree": 3, "disagree": 0}}, "HSE06-D3(BJ) against r²SCAN+rVV10": {"on_each_member's_sign": {"agree": 3, "disagree": 0}, "on_each_pair's_order": {"agree": 3, "disagree": 0}, "mean_difference": 0.21, "mean_absolute_difference_as_percent_of_the_mean_size": 37.7, "mean_absolute_difference_in_changes_between_members_as_percent_of_their_mean_size": 62.5}, "rev-vdW-DF2 against r²SCAN+rVV10": {"on_each_member's_sign": {"agree": 3, "disagree": 0}, "on_each_pair's_order": {"agree": 3, "disagree": 0}, "mean_difference": -0.00333, "mean_absolute_difference_as_percent_of_the_mean_size": 3.0, "mean_absolute_difference_in_changes_between_members_as_percent_of_their_mean_size": 16.7}, "RPBE against r²SCAN+rVV10": {"on_each_member's_sign": {"agree": 3, "disagree": 0}, "on_each_pair's_order": {"agree": 3, "disagree": 0}, "mean_difference": 0.287, "mean_absolute_difference_as_percent_of_the_mean_size": 51.5, "mean_absolute_difference_in_changes_between_members_as_percent_of_their_mean_size": 12.5}}}, {"quantity": "the saddle's energy from the gas, in eV", "methods_and_checks": ["Plane-wave PAW DFT on slabs in VASP 6.6.1, with no zero-point terms. A learned potential proposed the structures, r²SCAN+rVV10 converged them, and any other method is a single point on those. Where 17 saddles from the same search were set against experiments, mostly for small molecules on silicon and metals, r²SCAN+rVV10's energy from the gas was off by 0.38 eV on average (70% of their mean size), and too low in 16. Against seven measured activation energies of eliminations from silanes, halodisilanes and germanes in the gas, r²SCAN+rVV10 with zero-point terms was off by 0.18 eV on average (8%), and missed our mark on the changes between like reactions (0.28 eV off, or about 100% of their mean size). On those molecules ωB97M-V (7%) and CCSD(T) (5%) met our marks. The highest step of one atom's removal didn't predict the measured activation energies of eight whole etches of Si and SiO₂, and missed our mark. Three of those, all by halogens or their atoms, had a stage for which no path to a stable product was found, and the other five were off by 0.8 eV on average (about 80%). These checks, and any counts of repeated searches, are from calculations in our DFT code, another code. The quickest 26 of 28 steps that were searched afresh in both codes had the same sort of outcome, though in one a search found only a part of the path. Their r²SCAN+rVV10 barriers and other energies differed by a mean 0.018 eV (under 2%), and by at most 0.05 eV but for two reaction energies (0.13 and 0.28 eV), whose searches probably found different products. The other 2 weren't compared. RPBE has no dispersion term, so can put a state that dispersion binds, as it does a large adsorbed molecule, far too high. The methods' agreement is therefore also counted without it."], "members": [{"member": "0, (*N)₃SiF, bond to *N (a back bond)", "note": "Its own record lists a doubt. Its saddle is very loose, or another motion's.", "r²SCAN+rVV10": 0.05, "HSE06-D3(BJ)": 0.46, "rev-vdW-DF2": 0.1, "RPBE": 0.81}, {"member": "1, (*N)₂SiF₂, bond to *N (a back bond)", "note": "Its own record lists a doubt.", "r²SCAN+rVV10": 0.21, "HSE06-D3(BJ)": 0.55, "rev-vdW-DF2": 0.25, "RPBE": 0.93}, {"member": "2, (*N)SiF₃, bond to *N (a back bond)", "note": "Its own record lists a doubt.", "r²SCAN+rVV10": -0.06, "HSE06-D3(BJ)": 0.29, "rev-vdW-DF2": 0.04, "RPBE": 0.72}], "agreement": {"margin": 0.03, "all methods but RPBE": {"on_each_member's_sign": {"agree": 2, "disagree": 1}, "on_each_pair's_order": {"agree": 3, "disagree": 0}}, "all methods": {"on_each_member's_sign": {"agree": 2, "disagree": 1}, "on_each_pair's_order": {"agree": 3, "disagree": 0}}, "HSE06-D3(BJ) against r²SCAN+rVV10": {"on_each_member's_sign": {"agree": 2, "disagree": 1}, "on_each_pair's_order": {"agree": 3, "disagree": 0}, "mean_difference": 0.367, "mean_absolute_difference_as_percent_of_the_mean_size": 343.8, "mean_absolute_difference_in_changes_between_members_as_percent_of_their_mean_size": 25.9}, "rev-vdW-DF2 against r²SCAN+rVV10": {"on_each_member's_sign": {"agree": 2, "disagree": 1}, "on_each_pair's_order": {"agree": 3, "disagree": 0}, "mean_difference": 0.0633, "mean_absolute_difference_as_percent_of_the_mean_size": 59.4, "mean_absolute_difference_in_changes_between_members_as_percent_of_their_mean_size": 22.2}, "RPBE against r²SCAN+rVV10": {"on_each_member's_sign": {"agree": 2, "disagree": 1}, "on_each_pair's_order": {"agree": 3, "disagree": 0}, "mean_difference": 0.753, "mean_absolute_difference_as_percent_of_the_mean_size": 706.2, "mean_absolute_difference_in_changes_between_members_as_percent_of_their_mean_size": 22.2}}}, {"quantity": "the adsorption energy, in eV", "methods_and_checks": ["Plane-wave PAW DFT on slabs in VASP 6.6.1, with no zero-point terms. A learned potential proposed the structures, r²SCAN+rVV10 converged them, and any other method is a single point on those. Where 17 saddles from the same search were set against experiments, mostly for small molecules on silicon and metals, r²SCAN+rVV10's energy from the gas was off by 0.38 eV on average (70% of their mean size), and too low in 16. Against seven measured activation energies of eliminations from silanes, halodisilanes and germanes in the gas, r²SCAN+rVV10 with zero-point terms was off by 0.18 eV on average (8%), and missed our mark on the changes between like reactions (0.28 eV off, or about 100% of their mean size). On those molecules ωB97M-V (7%) and CCSD(T) (5%) met our marks. The highest step of one atom's removal didn't predict the measured activation energies of eight whole etches of Si and SiO₂, and missed our mark. Three of those, all by halogens or their atoms, had a stage for which no path to a stable product was found, and the other five were off by 0.8 eV on average (about 80%). These checks, and any counts of repeated searches, are from calculations in our DFT code, another code. The quickest 26 of 28 steps that were searched afresh in both codes had the same sort of outcome, though in one a search found only a part of the path. Their r²SCAN+rVV10 barriers and other energies differed by a mean 0.018 eV (under 2%), and by at most 0.05 eV but for two reaction energies (0.13 and 0.28 eV), whose searches probably found different products. The other 2 weren't compared. RPBE has no dispersion term, so can put a state that dispersion binds, as it does a large adsorbed molecule, far too high. The methods' agreement is therefore also counted without it."], "members": [{"member": "0, (*N)₃SiF, bond to *N (a back bond)", "note": "Its own record lists a doubt.", "r²SCAN+rVV10": -0.48, "HSE06-D3(BJ)": -0.35, "rev-vdW-DF2": -0.43, "RPBE": -0.02}, {"member": "1, (*N)₂SiF₂, bond to *N (a back bond)", "note": "Its own record lists a doubt.", "r²SCAN+rVV10": -0.48, "HSE06-D3(BJ)": -0.36, "rev-vdW-DF2": -0.41, "RPBE": -0.05}, {"member": "2, (*N)SiF₃, bond to *N (a back bond)", "note": "Its own record lists a doubt.", "r²SCAN+rVV10": -0.48, "HSE06-D3(BJ)": -0.29, "rev-vdW-DF2": -0.42, "RPBE": 0.1}], "agreement": {"margin": 0.03, "all methods but RPBE": {"on_each_member's_sign": {"agree": 3, "disagree": 0}, "on_each_pair's_order": {"agree": 0, "disagree": 0, "too_close_to_tell": 3}}, "all methods": {"on_each_member's_sign": {"agree": 1, "disagree": 1, "too_close_to_tell": 1}, "on_each_pair's_order": {"agree": 0, "disagree": 0, "too_close_to_tell": 3}}, "HSE06-D3(BJ) against r²SCAN+rVV10": {"on_each_member's_sign": {"agree": 3, "disagree": 0}, "on_each_pair's_order": {"agree": 0, "disagree": 0, "too_close_to_tell": 3}, "mean_difference": 0.147, "mean_absolute_difference_as_percent_of_the_mean_size": 30.6, "mean_absolute_difference_in_changes_between_members_as_percent_of_their_mean_size": null}, "rev-vdW-DF2 against r²SCAN+rVV10": {"on_each_member's_sign": {"agree": 3, "disagree": 0}, "on_each_pair's_order": {"agree": 0, "disagree": 0, "too_close_to_tell": 3}, "mean_difference": 0.06, "mean_absolute_difference_as_percent_of_the_mean_size": 12.5, "mean_absolute_difference_in_changes_between_members_as_percent_of_their_mean_size": null}, "RPBE against r²SCAN+rVV10": {"on_each_member's_sign": {"agree": 1, "disagree": 1, "too_close_to_tell": 1}, "on_each_pair's_order": {"agree": 0, "disagree": 0, "too_close_to_tell": 3}, "mean_difference": 0.49, "mean_absolute_difference_as_percent_of_the_mean_size": 102.1, "mean_absolute_difference_in_changes_between_members_as_percent_of_their_mean_size": null}}}, {"quantity": "the reaction energy, in eV", "methods_and_checks": ["Plane-wave PAW DFT on slabs in VASP 6.6.1, with no zero-point terms. A learned potential proposed the structures, r²SCAN+rVV10 converged them, and any other method is a single point on those. Where 17 saddles from the same search were set against experiments, mostly for small molecules on silicon and metals, r²SCAN+rVV10's energy from the gas was off by 0.38 eV on average (70% of their mean size), and too low in 16. Against seven measured activation energies of eliminations from silanes, halodisilanes and germanes in the gas, r²SCAN+rVV10 with zero-point terms was off by 0.18 eV on average (8%), and missed our mark on the changes between like reactions (0.28 eV off, or about 100% of their mean size). On those molecules ωB97M-V (7%) and CCSD(T) (5%) met our marks. The highest step of one atom's removal didn't predict the measured activation energies of eight whole etches of Si and SiO₂, and missed our mark. Three of those, all by halogens or their atoms, had a stage for which no path to a stable product was found, and the other five were off by 0.8 eV on average (about 80%). These checks, and any counts of repeated searches, are from calculations in our DFT code, another code. The quickest 26 of 28 steps that were searched afresh in both codes had the same sort of outcome, though in one a search found only a part of the path. Their r²SCAN+rVV10 barriers and other energies differed by a mean 0.018 eV (under 2%), and by at most 0.05 eV but for two reaction energies (0.13 and 0.28 eV), whose searches probably found different products. The other 2 weren't compared. RPBE has no dispersion term, so can put a state that dispersion binds, as it does a large adsorbed molecule, far too high. The methods' agreement is therefore also counted without it."], "members": [{"member": "0, (*N)₃SiF, bond to *N (a back bond)", "note": "Its own record lists a doubt. It's to the lowest product found, which is at another bond or site than the path. The path's own is -1.29 eV in r²SCAN+rVV10.", "r²SCAN+rVV10": -1.62, "HSE06-D3(BJ)": -1.5, "rev-vdW-DF2": -1.35, "RPBE": -0.56}, {"member": "1, (*N)₂SiF₂, bond to *N (a back bond)", "note": "Its own record lists a doubt. It's to the lowest product found, which is at another bond or site than the path. The path's own is -1.20 eV in r²SCAN+rVV10.", "r²SCAN+rVV10": -1.64, "HSE06-D3(BJ)": -1.61, "rev-vdW-DF2": -1.4, "RPBE": -0.89}, {"member": "2, (*N)SiF₃, bond to *N (a back bond)", "note": "Its own record lists a doubt.", "r²SCAN+rVV10": -0.79, "HSE06-D3(BJ)": -0.81, "rev-vdW-DF2": -0.75, "RPBE": -0.83}], "agreement": {"margin": 0.03, "all methods but RPBE": {"on_each_member's_sign": {"agree": 3, "disagree": 0}, "on_each_pair's_order": {"agree": 2, "disagree": 0, "too_close_to_tell": 1}}, "all methods": {"on_each_member's_sign": {"agree": 3, "disagree": 0}, "on_each_pair's_order": {"agree": 1, "disagree": 1, "too_close_to_tell": 1}}, "HSE06-D3(BJ) against r²SCAN+rVV10": {"on_each_member's_sign": {"agree": 3, "disagree": 0}, "on_each_pair's_order": {"agree": 2, "disagree": 0, "too_close_to_tell": 1}, "mean_difference": 0.0433, "mean_absolute_difference_as_percent_of_the_mean_size": 4.2, "mean_absolute_difference_in_changes_between_members_as_percent_of_their_mean_size": 16.5}, "rev-vdW-DF2 against r²SCAN+rVV10": {"on_each_member's_sign": {"agree": 3, "disagree": 0}, "on_each_pair's_order": {"agree": 2, "disagree": 0, "too_close_to_tell": 1}, "mean_difference": 0.183, "mean_absolute_difference_as_percent_of_the_mean_size": 13.6, "mean_absolute_difference_in_changes_between_members_as_percent_of_their_mean_size": 27.1}, "RPBE against r²SCAN+rVV10": {"on_each_member's_sign": {"agree": 3, "disagree": 0}, "on_each_pair's_order": {"agree": 1, "disagree": 1, "too_close_to_tell": 1}, "mean_difference": 0.59, "mean_absolute_difference_as_percent_of_the_mean_size": 45.7, "mean_absolute_difference_in_changes_between_members_as_percent_of_their_mean_size": 129.4}}}]}